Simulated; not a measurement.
{"formula": "NiVSbO6", "space_group": "P-31c", "property": "band gap and magnetic moments under pressure", "method": {"name": "r²SCAN+U (U = 2.4 eV on Ni and 1 eV on V), from cells of slightly less and more volume with the shape and atoms relaxed, at 0 K", "program": "dft", "known_error": "In our tests of r²SCAN on nine mostly stiff crystals without moments, the gap's dE/d ln V was on average 1.0 eV from the measured one and its dE/dP 7 meV per GPa, though a soft crystal's error per GPa can be many times that, and those tests say nothing of a magnet's slopes."}, "notes": ["The slopes leave out spin–orbit coupling, which can change them.", "The remaining notes are on the crystal's structure and ground state.", "In our tests on oxides of divalent Mn or Ni, the gap in r²SCAN with a U was mostly too narrow, by up to 1.8 eV.", "r²SCAN+U can choose the wrong magnetic order, or give one to a crystal that really has none."], "values": {"gap_slope_with_pressure_meV_per_GPa": -12.7, "gap_slope_with_log_volume_eV": 1.85, "least_direct_gap_slope_with_log_volume_eV": 1.93, "log_moment_slope_with_log_volume": 0.02, "hydrostatic_bulk_modulus_GPa": 146}, "structure": {"cell": {"a": 5.021, "c": 8.791}, "sites": [["Ni", "2b", 0, 0, 0], ["V", "2c", "1/3", "2/3", 0.25], ["Sb", "2d", "2/3", "1/3", 0.25], ["O", "12i", 0.015, 0.3604, 0.1319]], "relaxed_in": "r²SCAN+U (U = 2.4 eV on Ni and 1 eV on V)", "starting_structure": "a calculated one from the Alexandria database"}, "ground_state": {"method": "r²SCAN+U", "program": "dft", "energy_above_hull_meV_per_atom": 144, "band_gap_eV": 1.62, "band_gap_with_spin_orbit_eV": 1.62, "magnetic_order": "antiferromagnetic"}, "notes_on_the_results": {"notes": ["With 2% less and more volume (steps of 0.02 in ln V), and the shape and atoms relaxed, in the same magnetic order, the pressure changes by +3.07 and −2.76 GPa, which is a bulk modulus of 146 GPa. Each 1% of volume changes a by 0.20% and c by 0.59%.", "The r²SCAN+U gap changes by −39 meV when squeezed and by +35 meV when stretched, so dE/d ln V is 1.85 eV and dE/dP is −12.7 meV per GPa.", "The least direct gap changes by −39 meV when squeezed and by +38 meV when stretched, so its dE/d ln V is 1.93 eV and its dE/dP is −13.3 meV per GPa.", "The integral of the spin density's size, which is 0.22 μB per atom, changes by −0.05% when squeezed and by +0.04% when stretched, so d ln m/d ln V is 0.02."]}, "run_times": {"this_property": ["r²SCAN+U relaxation in a fixed cell, 7 runs (36 atoms, 90 k-points, spin-polarised): from 47 s (3 steps) to 1.8 min (6 steps) on 16 vCPUs, summing to 8.6 min.", "r²SCAN+U single point with band energies, 3 runs (36 atoms, 90 k-points, bands at 57 k-points, spin-polarised): 35 to 79 s each on 16 vCPUs, summing to 3.0 min.", "Together these used 3.1 vCPU-hours."]}}